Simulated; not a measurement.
{"formula": "Fe2Ta2O7", "space_group": "C2/m", "property": "orbital make-up of the electronic states", "method": {"name": "r²SCAN+U (U = 2.5 eV on Fe), with Löwdin's projections of the states", "program": "our DFT code", "known_error": "In our tests on eleven compounds of Cr to Ni, VASP's U, which acts on other orbitals than our DFT code's, gave the d states 1 to 9 points more of the valence edge, in one made the lowest empty state another band's, and moved the d states' centre up by up to 0.4 eV and the anion's p down by up to 0.6 in the five where those were compared, while another choice of orbitals often changes a share by 10 to 60% of itself."}, "notes": ["Our DFT code projects the states on free atoms' orbitals, made orthogonal by Löwdin's method, and our own script averages over energy, so counts and shares are approximate.", "A shell's centre is the mean energy of the middle 80% of its filled states, over all its element's atoms, and its marks are the means around their 10% and 90% points. Its count includes its share of the bonds, so a formally empty shell has one too.", "What a shell has below the lowest energy that is counted, as in the 2s bands of N, O and F, is left out, so its count can be short.", "Energies are from the valence-band top, and states are counted down to −12 eV. A shell may have gaps between its marks, so its centre is a mean and needn't be a level. Weight in a distant band can pull a mark far out, and the centre too.", "The U lowers the filled states of the shell that it acts on and raises the empty ones, so these figures depend on its size.", "The shares of the highest filled and the lowest empty state are means over any states that are degenerate with them. Those within 0.3 eV can differ, since a flatter band nearby can outweigh that state.", "The rest of the states lies in shells that aren't named, such as most elements' outer s, or in no orbital, as between the atoms. Most metals' empty p shells aren't projected on, so their neighbours' counts and shares take in part of that weight.", "These states are calculated without spin–orbit coupling, which would split Ta 5d.", "The remaining notes are on the crystal's structure and ground state.", "In our tests on oxides, the gap in r²SCAN with a U missed measured ones by 0.5 eV on average, and was about as often too wide as too narrow.", "r²SCAN+U can choose the wrong magnetic order, or give one to a crystal that really has none."], "caution": "The crystal's structure or ground state is in some doubt; see the notes after the results.", "structure": {"cell": {"a": 6.547, "b": 8.994, "c": 5.28, "beta": 99.46}, "sites": [["Fe", "4g", 0, 0.3075, 0], ["Ta", "4i", 0.2593, 0, 0.3881], ["O", "2c", 0, 0, 0.5], ["O", "4i", 0.4333, 0, 0.7202], ["O", "8j", 0.2309, 0.1725, 0.1962]], "relaxed_in": "r²SCAN+U (U = 2.5 eV on Fe)", "starting_structure": "a calculated one from the Alexandria database"}, "values": {"filled_shells": {"Fe 3d": {"electrons_per_atom": 6.2, "centre_eV": -3.46, "lower_mark_eV": -6.1, "upper_mark_eV": -0.4}, "Ta 5d": {"electrons_per_atom": 2.4, "centre_eV": -5.43, "lower_mark_eV": -6.8, "upper_mark_eV": -3.2}, "O 2p": {"electrons_per_atom": 5.0, "centre_eV": -4.28, "lower_mark_eV": -6.4, "upper_mark_eV": -2.3}}, "shares_within_0.3_eV_of_the_valence_band_top_percent": {"Fe 3d": 89, "O 2p": 8, "Ta 5d": 2, "the rest": 1}, "shares_within_0.3_eV_of_the_conduction_band_bottom_percent": {"Ta 5d": 66, "O 2p": 13, "Fe 3d": 10, "the rest": 10}, "shares_of_the_highest_filled_state_percent": {"Fe 3d": 88, "O 2p": 11, "the rest": 1}, "shares_of_the_lowest_empty_state_percent": {"Ta 5d": 69, "O 2p": 11, "Fe 3d": 9, "the rest": 12}}, "ground_state": {"method": "r²SCAN+U", "program": "our DFT code", "energy_above_hull_meV_per_atom": 84, "magnetic_order": "antiferromagnetic"}, "notes_on_the_results": {"notes": ["The remaining notes are on the crystal's structure and ground state.", "The lowest calculated mixture of competing phases rests on the fitted energy of Fe, with which that metal's compounds are usually off by 0.1 eV for each of its atoms, and seldom by over 0.3. Alloys and other metal-rich compounds of Fe are left out in r²SCAN+U, and one of them might lower the mixture.", "The electrons with a U may settle in several states, and this is the lowest that a search found in this cell."]}, "run_times": {"this_property": ["Our DFT code, r²SCAN+U single point with density of states (22 atoms, 80 k-points, 640-point k-mesh for the density of states, spin-polarised): 1.7 min on 16 vCPUs (Intel Xeon)."]}}